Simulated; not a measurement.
{"formula": "Zr6NiGa2", "space_group": "P-62m", "property": "surface energy and work function", "of": {"face": "(0 0 0 1)", "terminations": ["Zr3Ga2, with Zr3Ni at 1.70 Å beneath it as cut", "Zr3Ni, with Zr3Ga2 at 1.70 Å beneath it as cut"]}, "method": {"name": "r²SCAN on a slab", "program": "dft", "known_error": "In our r²SCAN tests on four faces of Fe and Ni, work functions were 0.25 to 1.0 eV too low, and Fe's mean surface energy matched measurement; other magnets' are untested."}, "notes": ["Those differ slightly, which adds to the error of any difference between the runs, and can by itself fail a check.", "The slab was started in the crystal's magnetic order, and no other was tried at the face.", "The surface stress is rough: in our test on one face of a metal, it went from 0.8 to 1.9 N/m with the mesh and the thickness.", "The cut breaks 28.4 Zr–Zr (3.17 to 3.39 Å), 11.3 Zr–Ga (2.92 Å) and 5.7 Zr–Ni (2.60 Å) bonds per nm², for the two new faces together.", "The slab's two sides differ, so its energy and stress are their means, and any pair of numbers is in the order of the terminations.", "The slab is bare and stoichiometric. A learned potential (PET-OMat) chose its cut and starting positions, from which r²SCAN relaxed it, with its middle held. A reconstruction may have been missed, and no other thickness was tried."], "caution": "The crystal's structure or ground state is in some doubt; see the notes after the results.", "structure": {"cell": {"a": 7.816, "c": 3.393}, "sites": [["Zr", "3f", 0.4053, 0, 0], ["Zr", "3g", 0.7477, 0, 0.5], ["Ni", "1a", 0, 0, 0], ["Ga", "2d", "1/3", "2/3", 0.5]], "relaxed_in": "r²SCAN", "starting_structure": "a calculated one from the Materials Project", "slab": {"atoms": 36, "thickness_A": 13.6, "surface_cell": {"a": 7.82, "b": 7.82, "gamma": 120.0}}}, "values": {"mean_surface_energy_J_per_m2": 1.81, "work_function_eV": [3.27, 3.32], "mean_tensile_surface_stress_averaged_over_directions_N_per_m": 1.8, "outer_atoms_move_out_from_slab_middle_A": [{"Zr": -0.09, "Ga": -0.2}, {"Zr": -0.18, "Ni": -0.06}]}, "ground_state": {"method": "r²SCAN", "program": "dft", "energy_above_hull_meV_per_atom": 10, "magnetic_order": "ferromagnetic", "kind_of_order_is_decided_in_this_method": false}, "notes_on_the_results": {"notes": ["The remaining notes are on the crystal's structure and ground state.", "The magnetic order is undecided, since the lowest states are too close to rank with confidence. DFT often gives a metal weak moments that the real one lacks, so this one's may not be real."]}, "run_times": {"this_property": ["The learned potential PET-OMat, first guess at the structure, which DFT may not use (9 atoms): 7 s on 4 vCPUs (AMD EPYC).", "The learned potential PET-OMat, screening and relaxations of candidate slabs, 3 runs (at most 96 atoms): from 27 s (1 face) to 2.1 min (8 faces) on 16 vCPUs (AMD EPYC), summing to 3.3 min.", "r²SCAN relaxation in a fixed cell (27 atoms, 33 k-points, spin-polarised, cell with vacuum, 5 steps): 8 s on one H100 GPU.", "r²SCAN relaxation in a fixed cell (36 atoms, 25 k-points, spin-polarised, cell with vacuum, 5 steps): 2.6 min on 16 vCPUs (AMD EPYC).", "r²SCAN single point, 4 runs (spin-polarised): from 35 s (9 atoms, 980 k-points) to 4.0 min (27 atoms, 64 k-points, cell with vacuum) on 16 vCPUs, summing to 11 min.", "r²SCAN single point (9 atoms, 1,088 k-points, spin-polarised): 18 min on 4 vCPUs (Intel Xeon 6975P-C).", "r²SCAN relaxation in a fixed cell (18 atoms, 55 k-points, spin-polarised, cell with vacuum, 5 steps): 97 s on 16 vCPUs (Intel Xeon).", "r²SCAN single point (18 atoms, 112 k-points, spin-polarised, cell with vacuum): 2.1 min on 16 vCPUs (Intel Xeon).", "Together these used 6.7 vCPU-hours and 8 s of an H100.", "These runs were for 3 cuts of its faces together."]}}